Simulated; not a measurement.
{"material": "amorphous Ga₀.₇Al₀.₃O₀.₉₁N₀.₃₉ on 4H-SiC", "family": "amorphous insulators on GaN and silicon carbide", "design": {"channel": "4H-SiC", "host": "Ga", "guest": "Al", "share": 0.3, "nitrogen": 0.3}, "what": "one periodic stack of amorphous Ga₀.₇Al₀.₃O₀.₉₁N₀.₃₉ and 4H-SiC(0001), with two interfaces", "formula": "Al16Ga38C120H24N24O57Si120", "method": "Quenched from the melt with the learned potential PET-MAD, and partly relaxed in r²SCAN with the channel's inner planes held. The barriers use this stack's line-up, HSE06 edges for the channel, and dielectric-dependent PBE0 edges for the vibrating glass. The channel is two mirrored halves, whose backs are capped with hydrogen and face each other across a gap.", "check_against_measurements": {"summary": "Barriers for holes were compared with 18 photoemission values from three groups, mostly of simple oxides on GaN. A change of insulator within one group's values was 0.63 eV off, against 1.03 eV for predicting no change, but among the metal oxides alone it was hardly better than predicting no change. Barriers for electrons failed the same check (1.6 eV off, no better than no change), and oxynitrides, the interface's own dipole and the other properties are unchecked.", "properties": {"barrier for holes": {"bar": "missed, with an error in a change of 0.63 eV, where 0.5 was allowed and predicting no change gives 1.03", "least_change_taken_as_resolved": "0.65 eV"}}, "failed": {"barrier for electrons": "an error in a change of 1.63 eV, against a bar of 0.50 and 1.60 for predicting no change"}}, "known_limit": "Against 12 measured cases on GaN and SiC, ten of this method's conduction edges were within about 0.8 eV, as often high as low. MgO's was about 3 eV too low, and that of an oxide of Al and Ti 1.5 eV too high. So a change in the barrier for electrons between insulators was no better than predicting none.", "caveats": ["By our own rule, a cell is partly crystallised if its cations' strongest Bragg peak is over half a perfect crystal's. Glassy ones have 0.15 to 0.4 of it, and some lie between.", "The hybrid's gaps of these glasses can miss those of real films by about 2 eV either way. Silica's is 9.9 eV against a measured 8.9 (Afanas'ev and Stesmans, 2000), and MgO's barriers on GaN are 2.3 eV for holes and 0.1 for electrons, against a measured 1.2 and 2.8 (Supardan and colleagues, 2019)."], "quench_ps": 14.1, "partly_crystallised": false, "strongest_bragg_peak_of_the_cations": 0.292, "barriers_ev": {"electrons": -0.527, "holes": 1.42}, "r2scan_gap_at_one_k_point_ev": 2.101, "largest_force_left_ev_angstrom": 0.032, "structure_from_learned_potential": {"lattice_angstrom": [[9.228, 5.328, 0.0], [-9.228, 5.328, 0.0], [0.0, 0.0, 45.62]], "sites_fractional": [["Si", 0.0052, 0.4998, 0.6011], ["Si", 0.1712, 0.8363, 0.5994], ["Si", 0.003, 0.0035, 0.6016], ["Si", 0.1721, 0.3368, 0.6004], ["Si", 0.3377, 0.6702, 0.5997], ["Si", 0.334, 0.1671, 0.5991], ["Si", 0.5014, 0.502, 0.6031], ["Si", 0.6678, 0.8365, 0.6016], ["Si", 0.5039, 0.0046, 0.5996], ["Si", 0.6718, 0.3412, 0.6006], ["Si", 0.8414, 0.6777, 0.6023], ["Si", 0.8336, 0.1673, 0.6001], ["C", 0.1688, 0.6667, 0.5864], ["C", 0.3376, 0.0033, 0.586], ["C", 0.1685, 0.1688, 0.5868], ["C", 0.3384, 0.5023, 0.5867], ["C", 0.5045, 0.8385, 0.5864], ["C", 0.5021, 0.3368, 0.5877], ["C", 0.6684, 0.6688, 0.5888], ["C", 0.8344, 0.001, 0.5873], ["C", 0.6693, 0.1726, 0.5866], ["C", 0.8391, 0.5068, 0.5876], ["C", 0.0034, 0.8383, 0.5866], ["C", 0.0024, 0.3328, 0.5872], ["Si", 0.1664, 0.6661, 0.5455], ["Si", 0.334, 0.0003, 0.545], ["Si", 0.1664, 0.1667, 0.5455], ["Si", 0.3345, 0.5003, 0.5457], ["Si", 0.5009, 0.8343, 0.5454], ["Si", 0.5005, 0.3346, 0.5458], ["Si", 0.6667, 0.6668, 0.5465], ["Si", 0.8334, 0.9998, 0.5458], ["Si", 0.667, 0.1679, 0.5454], ["Si", 0.8346, 0.5019, 0.546], ["Si", 0.9999, 0.8338, 0.5457], ["Si", 0.0006, 0.3333, 0.5457], ["C", 0.1667, 0.5, 0.5318], ["C", 0.3333, 0.8333, 0.5318], ["C", 0.1667, 1.0, 0.5318], ["C", 0.3333, 0.3333, 0.5318], ["C", 0.5, 0.6667, 0.5318], ["C", 0.5, 0.1667, 0.5318], ["C", 0.6667, 0.5, 0.5318], ["C", 0.8333, 0.8333, 0.5318], ["C", 0.6667, 1.0, 0.5318], ["C", 0.8333, 0.3333, 0.5318], ["C", 0.0, 0.6667, 0.5318], ["C", 0.0, 0.1667, 0.5318], ["Si", 0.1667, 0.5, 0.4903], ["Si", 0.3333, 0.8333, 0.4903], ["Si", 0.1667, 1.0, 0.4903], ["Si", 0.3333, 0.3333, 0.4903], ["Si", 0.5, 0.6667, 0.4903], ["Si", 0.5, 0.1667, 0.4903], ["Si", 0.6667, 0.5, 0.4903], ["Si", 0.8333, 0.8333, 0.4903], ["Si", 0.6667, 1.0, 0.4903], ["Si", 0.8333, 0.3333, 0.4903], ["Si", 0.0, 0.6667, 0.4903], ["Si", 0.0, 0.1667, 0.4903], ["C", 0.1667, 0.6667, 0.4765], ["C", 0.3333, 0.0, 0.4765], ["C", 0.1667, 0.1667, 0.4765], ["C", 0.3333, 0.5, 0.4765], ["C", 0.5, 0.8333, 0.4765], ["C", 0.5, 0.3333, 0.4765], ["C", 0.6667, 0.6667, 0.4765], ["C", 0.8333, 0.0, 0.4765], ["C", 0.6667, 0.1667, 0.4765], ["C", 0.8333, 0.5, 0.4765], ["C", 0.0, 0.8333, 0.4765], ["C", 0.0, 0.3333, 0.4765], ["Si", 0.1667, 0.6667, 0.4351], ["Si", 0.3333, 0.0, 0.4351], ["Si", 0.1667, 0.1667, 0.4351], ["Si", 0.3333, 0.5, 0.4351], ["Si", 0.5, 0.8333, 0.4351], ["Si", 0.5, 0.3333, 0.4351], ["Si", 0.6667, 0.6667, 0.4351], ["Si", 0.8333, 0.0, 0.4351], ["Si", 0.6667, 0.1667, 0.4351], ["Si", 0.8333, 0.5, 0.4351], ["Si", 0.0, 0.8333, 0.4351], ["Si", 0.0, 0.3333, 0.4351], ["C", 1.0, 0.5, 0.4215], ["C", 0.1667, 0.8333, 0.4215], ["C", 0.0, 0.0, 0.4215], ["C", 0.1667, 0.3333, 0.4215], ["C", 0.3333, 0.6667, 0.4215], ["C", 0.3333, 0.1667, 0.4215], ["C", 0.5, 0.5, 0.4215], ["C", 0.6667, 0.8333, 0.4215], ["C", 0.5, 1.0, 0.4215], ["C", 0.6667, 0.3333, 0.4215], ["C", 0.8333, 0.6667, 0.4215], ["C", 0.8333, 0.1667, 0.4215], ["Si", 1.0, 0.5, 0.3799], ["Si", 0.1667, 0.8333, 0.3799], ["Si", 0.0, 0.0, 0.3799], ["Si", 0.1667, 0.3333, 0.3799], ["Si", 0.3333, 0.6667, 0.3799], ["Si", 0.3333, 0.1667, 0.3799], ["Si", 0.5, 0.5, 0.3799], ["Si", 0.6667, 0.8333, 0.3799], ["Si", 0.5, 1.0, 0.3799], ["Si", 0.6667, 0.3333, 0.3799], ["Si", 0.8333, 0.6667, 0.3799], ["Si", 0.8333, 0.1667, 0.3799], ["C", 0.1667, 0.6667, 0.3661], ["C", 0.3333, 0.0, 0.3661], ["C", 0.1667, 0.1667, 0.3661], ["C", 0.3333, 0.5, 0.3661], ["C", 0.5, 0.8333, 0.3661], ["C", 0.5, 0.3333, 0.3661], ["C", 0.6667, 0.6667, 0.3661], ["C", 0.8333, 0.0, 0.3661], ["C", 0.6667, 0.1667, 0.3661], ["C", 0.8333, 0.5, 0.3661], ["C", 0.0, 0.8333, 0.3661], ["C", 0.0, 0.3333, 0.3661], ["H", 0.1667, 0.6667, 0.3427], ["H", 0.3333, 0.0, 0.3427], ["H", 0.1667, 0.1667, 0.3427], ["H", 0.3333, 0.5, 0.3427], ["H", 0.5, 0.8333, 0.3427], ["H", 0.5, 0.3333, 0.3427], ["H", 0.6667, 0.6667, 0.3427], ["H", 0.8333, 0.0, 0.3427], ["H", 0.6667, 0.1667, 0.3427], ["H", 0.8333, 0.5, 0.3427], ["H", 0.0, 0.8333, 0.3427], ["H", 0.0, 0.3333, 0.3427], ["Si", 0.9969, 0.503, 0.9964], ["Si", 0.1674, 0.8329, 0.9998], ["Si", 0.9922, 0.9959, 0.9983], ["Si", 0.1562, 0.3307, 0.9987], ["Si", 0.3298, 0.667, 0.0008], ["Si", 0.3252, 0.1664, 0.9995], ["Si", 0.4969, 0.5016, 0.0006], ["Si", 0.6596, 0.8293, 0.0009], ["Si", 0.5005, 0.0025, 0.9982], ["Si", 0.6629, 0.3283, 0.0006], ["Si", 0.8235, 0.658, 0.9995], ["Si", 0.8303, 0.1652, 0.0054], ["C", 0.1629, 0.6662, 0.0133], ["C", 0.3321, 0.0019, 0.0128], ["C", 0.1578, 0.164, 0.013], ["C", 0.3267, 0.497, 0.0133], ["C", 0.4964, 0.8342, 0.0138], ["C", 0.4956, 0.3315, 0.0131], ["C", 0.6632, 0.6655, 0.0148], ["C", 0.8295, 0.9944, 0.0145], ["C", 0.6617, 0.1643, 0.015], ["C", 0.8304, 0.4967, 0.0132], ["C", 0.9964, 0.8306, 0.0117], ["C", 0.9979, 0.3378, 0.0139], ["Si", 0.1656, 0.6663, 0.0548], ["Si", 0.3334, 0.0004, 0.0547], ["Si", 0.1648, 0.1661, 0.0548], ["Si", 0.3318, 0.4991, 0.0549], ["Si", 0.4993, 0.8336, 0.0551], ["Si", 0.4994, 0.333, 0.0549], ["Si", 0.6661, 0.6663, 0.0555], ["Si", 0.8332, 0.9982, 0.0557], ["Si", 0.6649, 0.166, 0.0559], ["Si", 0.8336, 0.4995, 0.0547], ["Si", 0.9994, 0.8332, 0.0544], ["Si", 0.0009, 0.3357, 0.0552], ["C", 0.1667, 0.5, 0.0689], ["C", 0.3333, 0.8333, 0.0689], ["C", 0.1667, 1.0, 0.0689], ["C", 0.3333, 0.3333, 0.0689], ["C", 0.5, 0.6667, 0.0689], ["C", 0.5, 0.1667, 0.0689], ["C", 0.6667, 0.5, 0.0689], ["C", 0.8333, 0.8333, 0.0689], ["C", 0.6667, 1.0, 0.0689], ["C", 0.8333, 0.3333, 0.0689], ["C", 0.0, 0.6667, 0.0689], ["C", 0.0, 0.1667, 0.0689], ["Si", 0.1667, 0.5, 0.1104], ["Si", 0.3333, 0.8333, 0.1104], ["Si", 0.1667, 1.0, 0.1104], ["Si", 0.3333, 0.3333, 0.1104], ["Si", 0.5, 0.6667, 0.1104], ["Si", 0.5, 0.1667, 0.1104], ["Si", 0.6667, 0.5, 0.1104], ["Si", 0.8333, 0.8333, 0.1104], ["Si", 0.6667, 1.0, 0.1104], ["Si", 0.8333, 0.3333, 0.1104], ["Si", 0.0, 0.6667, 0.1104], ["Si", 0.0, 0.1667, 0.1104], ["C", 0.1667, 0.6667, 0.1242], ["C", 0.3333, 0.0, 0.1242], ["C", 0.1667, 0.1667, 0.1242], ["C", 0.3333, 0.5, 0.1242], ["C", 0.5, 0.8333, 0.1242], ["C", 0.5, 0.3333, 0.1242], ["C", 0.6667, 0.6667, 0.1242], ["C", 0.8333, 0.0, 0.1242], ["C", 0.6667, 0.1667, 0.1242], ["C", 0.8333, 0.5, 0.1242], ["C", 0.0, 0.8333, 0.1242], ["C", 0.0, 0.3333, 0.1242], ["Si", 0.1667, 0.6667, 0.1656], ["Si", 0.3333, 0.0, 0.1656], ["Si", 0.1667, 0.1667, 0.1656], ["Si", 0.3333, 0.5, 0.1656], ["Si", 0.5, 0.8333, 0.1656], ["Si", 0.5, 0.3333, 0.1656], ["Si", 0.6667, 0.6667, 0.1656], ["Si", 0.8333, 0.0, 0.1656], ["Si", 0.6667, 0.1667, 0.1656], ["Si", 0.8333, 0.5, 0.1656], ["Si", 0.0, 0.8333, 0.1656], ["Si", 0.0, 0.3333, 0.1656], ["C", 1.0, 0.5, 0.1793], ["C", 0.1667, 0.8333, 0.1793], ["C", 0.0, 0.0, 0.1793], ["C", 0.1667, 0.3333, 0.1793], ["C", 0.3333, 0.6667, 0.1793], ["C", 0.3333, 0.1667, 0.1793], ["C", 0.5, 0.5, 0.1793], ["C", 0.6667, 0.8333, 0.1793], ["C", 0.5, 1.0, 0.1793], ["C", 0.6667, 0.3333, 0.1793], ["C", 0.8333, 0.6667, 0.1793], ["C", 0.8333, 0.1667, 0.1793], ["Si", 1.0, 0.5, 0.2208], ["Si", 0.1667, 0.8333, 0.2208], ["Si", 0.0, 0.0, 0.2208], ["Si", 0.1667, 0.3333, 0.2208], ["Si", 0.3333, 0.6667, 0.2208], ["Si", 0.3333, 0.1667, 0.2208], ["Si", 0.5, 0.5, 0.2208], ["Si", 0.6667, 0.8333, 0.2208], ["Si", 0.5, 1.0, 0.2208], ["Si", 0.6667, 0.3333, 0.2208], ["Si", 0.8333, 0.6667, 0.2208], ["Si", 0.8333, 0.1667, 0.2208], ["C", 0.1667, 0.6667, 0.2346], ["C", 0.3333, 0.0, 0.2346], ["C", 0.1667, 0.1667, 0.2346], ["C", 0.3333, 0.5, 0.2346], ["C", 0.5, 0.8333, 0.2346], ["C", 0.5, 0.3333, 0.2346], ["C", 0.6667, 0.6667, 0.2346], ["C", 0.8333, 0.0, 0.2346], ["C", 0.6667, 0.1667, 0.2346], ["C", 0.8333, 0.5, 0.2346], ["C", 0.0, 0.8333, 0.2346], ["C", 0.0, 0.3333, 0.2346], ["H", 0.1667, 0.6667, 0.258], ["H", 0.3333, 0.0, 0.258], ["H", 0.1667, 0.1667, 0.258], ["H", 0.3333, 0.5, 0.258], ["H", 0.5, 0.8333, 0.258], ["H", 0.5, 0.3333, 0.258], ["H", 0.6667, 0.6667, 0.258], ["H", 0.8333, 0.0, 0.258], ["H", 0.6667, 0.1667, 0.258], ["H", 0.8333, 0.5, 0.258], ["H", 0.0, 0.8333, 0.258], ["H", 0.0, 0.3333, 0.258], ["Ga", 0.8101, 0.7994, 0.9428], ["Ga", 0.4134, 0.3946, 0.7873], ["O", 0.3434, 0.6853, 0.7912], ["O", 0.2481, 0.1782, 0.8713], ["Ga", 0.2758, 0.0175, 0.8738], ["Ga", 0.3604, 0.8825, 0.9375], ["Ga", 0.9945, 0.4453, 0.8636], ["Ga", 0.7163, 0.4136, 0.8737], ["O", 0.4992, 0.8396, 0.6838], ["Al", 0.9603, 0.1648, 0.9453], ["Al", 0.289, 0.7503, 0.6971], ["O", 0.3422, 0.737, 0.8591], ["Ga", 0.606, 0.0112, 0.7576], ["Al", 0.6938, 0.5231, 0.6563], ["Ga", 0.6586, 0.0087, 0.6609], ["O", 0.8821, 0.7154, 0.81], ["O", 0.3236, 0.5141, 0.9241], ["O", 0.2238, 0.1077, 0.7298], ["O", 0.7387, 0.6386, 0.7519], ["O", 0.2993, 0.17, 0.9634], ["N", 0.6025, 0.8318, 0.7485], ["Ga", 0.3526, 0.3106, 0.6603], ["Ga", 0.6368, 0.3039, 0.7011], ["Ga", 0.8394, 0.333, 0.6583], ["Al", 0.3667, 0.0899, 0.7147], ["O", 0.5057, 0.0128, 0.6362], ["O", 0.9507, 0.8354, 0.699], ["O", 0.3485, 0.6708, 0.6345], ["Al", 0.4892, 0.6797, 0.9412], ["O", 0.0887, 0.5068, 0.7719], ["Ga", 0.7471, 0.2388, 0.8153], ["N", 0.7736, 0.3787, 0.7832], ["Ga", 0.5784, 0.243, 0.7682], ["N", 0.5929, 0.5452, 0.8059], ["O", 0.4339, 0.3293, 0.9196], ["N", 0.1795, 0.8413, 0.636], ["O", 0.7475, 0.461, 0.9147], ["O", 0.124, 0.8372, 0.8607], ["Al", 0.6879, 0.8086, 0.8792], ["N", 0.14, 0.3223, 0.9593], ["Ga", 0.8962, 0.167, 0.7095], ["O", 0.313, 0.936, 0.6925], ["O", 0.1075, 0.5658, 0.8328], ["O", 0.751, 0.8827, 0.8049], ["O", 0.5933, 0.6471, 0.6965], ["Ga", 0.1784, 0.7181, 0.7668], ["Al", 0.3093, 0.6063, 0.8891], ["O", 0.0433, 0.2508, 0.7394], ["O", 0.3312, 0.1581, 0.6356], ["Ga", 0.5754, 0.5247, 0.7283], ["O", 0.5677, 0.3485, 0.7354], ["Al", 0.4722, 0.5128, 0.8396], ["N", 0.2823, 0.392, 0.8169], ["Ga", 0.6924, 0.1559, 0.9436], ["O", 0.1895, 0.3413, 0.6361], ["Al", 0.9103, 0.5915, 0.9364], ["O", 0.6514, 0.8163, 0.9648], ["O", 0.9112, 0.2225, 0.7992], ["Ga", 0.8173, 0.1533, 0.8776], ["O", 0.7791, 0.1714, 0.741], ["O", 0.2915, 0.5859, 0.6862], ["O", 0.4909, 0.0822, 0.7392], ["O", 0.2779, 0.9817, 0.9143], ["N", 0.7695, 0.4961, 0.6909], ["Ga", 0.8788, 0.8807, 0.6637], ["O", 0.9714, 0.3314, 0.6866], ["O", 0.185, 0.8471, 0.963], ["O", 0.2332, 0.3156, 0.6882], ["N", 0.6753, 0.9658, 0.8703], ["Al", 0.3254, 0.3597, 0.9455], ["O", 0.829, 0.1553, 0.9703], ["N", 0.784, 0.294, 0.856], ["O", 0.582, 0.6934, 0.8503], ["Al", 0.9534, 0.7455, 0.8772], ["Ga", 0.1566, 0.9885, 0.9433], ["N", 0.5147, 0.0137, 0.9604], ["Ga", 0.396, 0.0373, 0.8078], ["O", 0.3055, 0.7392, 0.7361], ["Al", 0.1473, 0.4922, 0.939], ["O", 0.8996, 0.5692, 0.8669], ["Ga", 0.6422, 0.8369, 0.708], ["N", 0.8037, 0.6383, 0.9623], ["Al", 0.2116, 0.7646, 0.8377], ["Al", 0.4967, 0.9132, 0.8602], ["O", 0.0907, 0.6656, 0.6904], ["Ga", 0.3336, 0.9944, 0.6536], ["Ga", 0.2283, 0.3031, 0.7279], ["O", 0.6896, 0.1841, 0.6827], ["Ga", 0.1502, 0.2309, 0.8419], ["Ga", 0.0318, 0.675, 0.6524], ["N", 0.8503, 0.6903, 0.6413], ["O", 0.9635, 0.7614, 0.9161], ["O", 0.5467, 0.4079, 0.8619], ["O", 0.1178, 0.5239, 0.8987], ["N", 0.4918, 0.5053, 0.9633], ["N", 0.5069, 0.4977, 0.6432], ["N", 0.5844, 0.0839, 0.7941], ["Ga", 0.1997, 0.5074, 0.8053], ["O", 0.6838, 0.3632, 0.637], ["O", 0.0166, 0.2642, 0.8611], ["Ga", 0.1429, 0.4336, 0.6662], ["O", 0.4154, 0.2174, 0.79], ["Ga", 0.7528, 0.8092, 0.7668], ["O", 0.3337, 0.6724, 0.9646], ["O", 0.3515, 0.4771, 0.8716], ["N", 0.0076, 0.4918, 0.6391], ["O", 0.8393, 0.8053, 0.8631], ["Ga", 0.7569, 0.5445, 0.7885], ["Ga", 0.9315, 0.651, 0.7105], ["N", 0.009, 0.5197, 0.9584], ["N", 0.3902, 0.4673, 0.7488], ["Ga", 0.4076, 0.6607, 0.7553], ["Ga", 0.9247, 0.0593, 0.7959], ["O", 0.0425, 0.7504, 0.7446], ["N", 0.9809, 0.9932, 0.9567], ["O", 0.0021, 0.0109, 0.637], ["O", 0.0634, 0.0562, 0.8204], ["N", 0.846, 0.1869, 0.9178], ["N", 0.408, 0.0121, 0.8485], ["O", 0.4438, 0.2243, 0.6862], ["O", 0.8141, 0.1643, 0.6359], ["O", 0.6602, 0.3154, 0.9642], ["Ga", 0.0497, 0.9333, 0.733], ["Al", 0.3929, 0.3451, 0.8843], ["Ga", 0.9239, 0.3285, 0.7641], ["Ga", 0.6167, 0.4478, 0.9436], ["N", 0.2091, 0.8545, 0.7995], ["Ga", 0.0484, 0.8881, 0.7986], ["Ga", 0.465, 0.6515, 0.6624], ["O", 0.6549, 0.732, 0.915], ["O", 0.6641, 0.8407, 0.6382], ["Al", 0.7365, 0.7366, 0.8269], ["N", 0.8018, 0.987, 0.6879], ["N", 0.9577, 0.947, 0.7666], ["O", 0.4146, 0.7737, 0.9138]]}, "structure_after_r2scan": {"lattice_angstrom": [[9.228, 5.328, 0.0], [-9.228, 5.328, 0.0], [0.0, 0.0, 45.62]], "sites_fractional": [["Si", 0.0047, 0.4979, 0.601], ["Si", 0.1716, 0.8354, 0.6001], ["Si", 0.0029, 0.002, 0.6016], ["Si", 0.1716, 0.335, 0.6003], ["Si", 0.3375, 0.6684, 0.5998], ["Si", 0.3332, 0.1649, 0.599], ["Si", 0.5006, 0.4999, 0.6029], ["Si", 0.6668, 0.8347, 0.6014], ["Si", 0.5031, 0.0029, 0.5999], ["Si", 0.6719, 0.3397, 0.6011], ["Si", 0.8413, 0.6759, 0.6025], ["Si", 0.833, 0.1639, 0.5994], ["C", 0.1688, 0.6658, 0.5866], ["C", 0.3372, 0.0017, 0.5862], ["C", 0.1682, 0.1675, 0.5867], ["C", 0.3375, 0.5009, 0.5867], ["C", 0.5035, 0.837, 0.5866], ["C", 0.5022, 0.3349, 0.588], ["C", 0.6685, 0.6673, 0.5889], ["C", 0.8342, 0.9987, 0.5871], ["C", 0.669, 0.1711, 0.5869], ["C", 0.8385, 0.5052, 0.5878], ["C", 0.0038, 0.8368, 0.5869], ["C", 0.0019, 0.331, 0.5871], ["Si", 0.1665, 0.6661, 0.5456], ["Si", 0.3339, 0.9999, 0.5451], ["Si", 0.1664, 0.1664, 0.5455], ["Si", 0.3345, 0.5, 0.5456], ["Si", 0.5008, 0.8341, 0.5455], ["Si", 0.5005, 0.3341, 0.5459], ["Si", 0.6668, 0.6665, 0.5464], ["Si", 0.8333, 0.9993, 0.5457], ["Si", 0.6667, 0.1677, 0.5455], ["Si", 0.8346, 0.5016, 0.546], ["Si", 0.0, 0.8335, 0.5458], ["Si", 0.0005, 0.333, 0.5456], ["C", 0.1667, 0.5, 0.5318], ["C", 0.3333, 0.8333, 0.5318], ["C", 0.1667, 1.0, 0.5318], ["C", 0.3333, 0.3333, 0.5318], ["C", 0.5, 0.6667, 0.5318], ["C", 0.5, 0.1667, 0.5318], ["C", 0.6667, 0.5, 0.5318], ["C", 0.8333, 0.8333, 0.5318], ["C", 0.6667, 1.0, 0.5318], ["C", 0.8333, 0.3333, 0.5318], ["C", 0.0, 0.6667, 0.5318], ["C", 0.0, 0.1667, 0.5318], ["Si", 0.1667, 0.5, 0.4903], ["Si", 0.3333, 0.8333, 0.4903], ["Si", 0.1667, 1.0, 0.4903], ["Si", 0.3333, 0.3333, 0.4903], ["Si", 0.5, 0.6667, 0.4903], ["Si", 0.5, 0.1667, 0.4903], ["Si", 0.6667, 0.5, 0.4903], ["Si", 0.8333, 0.8333, 0.4903], ["Si", 0.6667, 1.0, 0.4903], ["Si", 0.8333, 0.3333, 0.4903], ["Si", 0.0, 0.6667, 0.4903], ["Si", 0.0, 0.1667, 0.4903], ["C", 0.1667, 0.6667, 0.4765], ["C", 0.3333, 0.0, 0.4765], ["C", 0.1667, 0.1667, 0.4765], ["C", 0.3333, 0.5, 0.4765], ["C", 0.5, 0.8333, 0.4765], ["C", 0.5, 0.3333, 0.4765], ["C", 0.6667, 0.6667, 0.4765], ["C", 0.8333, 0.0, 0.4765], ["C", 0.6667, 0.1667, 0.4765], ["C", 0.8333, 0.5, 0.4765], ["C", 0.0, 0.8333, 0.4765], ["C", 0.0, 0.3333, 0.4765], ["Si", 0.1667, 0.6667, 0.4351], ["Si", 0.3333, 0.0, 0.4351], ["Si", 0.1667, 0.1667, 0.4351], ["Si", 0.3333, 0.5, 0.4351], ["Si", 0.5, 0.8333, 0.4351], ["Si", 0.5, 0.3333, 0.4351], ["Si", 0.6667, 0.6667, 0.4351], ["Si", 0.8333, 0.0, 0.4351], ["Si", 0.6667, 0.1667, 0.4351], ["Si", 0.8333, 0.5, 0.4351], ["Si", 0.0, 0.8333, 0.4351], ["Si", 0.0, 0.3333, 0.4351], ["C", 1.0, 0.5, 0.4215], ["C", 0.1667, 0.8333, 0.4215], ["C", 0.0, 0.0, 0.4215], ["C", 0.1667, 0.3333, 0.4215], ["C", 0.3333, 0.6667, 0.4215], ["C", 0.3333, 0.1667, 0.4215], ["C", 0.5, 0.5, 0.4215], ["C", 0.6667, 0.8333, 0.4215], ["C", 0.5, 1.0, 0.4215], ["C", 0.6667, 0.3333, 0.4215], ["C", 0.8333, 0.6667, 0.4215], ["C", 0.8333, 0.1667, 0.4215], ["Si", 1.0, 0.5, 0.3799], ["Si", 0.1667, 0.8333, 0.3799], ["Si", 0.0, 0.0, 0.3799], ["Si", 0.1667, 0.3333, 0.3799], ["Si", 0.3333, 0.6667, 0.3799], ["Si", 0.3333, 0.1667, 0.3799], ["Si", 0.5, 0.5, 0.3799], ["Si", 0.6667, 0.8333, 0.3799], ["Si", 0.5, 1.0, 0.3799], ["Si", 0.6667, 0.3333, 0.3799], ["Si", 0.8333, 0.6667, 0.3799], ["Si", 0.8333, 0.1667, 0.3799], ["C", 0.1667, 0.6667, 0.3661], ["C", 0.3333, 0.0, 0.3661], ["C", 0.1667, 0.1667, 0.3661], ["C", 0.3333, 0.5, 0.3661], ["C", 0.5, 0.8333, 0.3661], ["C", 0.5, 0.3333, 0.3661], ["C", 0.6667, 0.6667, 0.3661], ["C", 0.8333, 0.0, 0.3661], ["C", 0.6667, 0.1667, 0.3661], ["C", 0.8333, 0.5, 0.3661], ["C", 0.0, 0.8333, 0.3661], ["C", 0.0, 0.3333, 0.3661], ["H", 0.1667, 0.6667, 0.3427], ["H", 0.3333, 0.0, 0.3427], ["H", 0.1667, 0.1667, 0.3427], ["H", 0.3333, 0.5, 0.3427], ["H", 0.5, 0.8333, 0.3427], ["H", 0.5, 0.3333, 0.3427], ["H", 0.6667, 0.6667, 0.3427], ["H", 0.8333, 0.0, 0.3427], ["H", 0.6667, 0.1667, 0.3427], ["H", 0.8333, 0.5, 0.3427], ["H", 0.0, 0.8333, 0.3427], ["H", 0.0, 0.3333, 0.3427], ["Si", 0.9979, 0.5024, 0.9965], ["Si", 0.1689, 0.8326, 0.9999], ["Si", 0.9935, 0.9957, 0.9985], ["Si", 0.1575, 0.3298, 0.9989], ["Si", 0.3298, 0.665, 0.0008], ["Si", 0.3262, 0.1654, 0.9995], ["Si", 0.498, 0.501, 0.0007], ["Si", 0.6598, 0.8286, 0.001], ["Si", 0.5013, 0.0016, 0.9981], ["Si", 0.6639, 0.3278, 0.0006], ["Si", 0.8249, 0.6576, 0.9995], ["Si", 0.831, 0.165, 0.0052], ["C", 0.1639, 0.6656, 0.0134], ["C", 0.333, 0.0014, 0.0129], ["C", 0.1591, 0.1635, 0.0131], ["C", 0.3276, 0.4963, 0.0135], ["C", 0.4961, 0.8327, 0.0137], ["C", 0.4964, 0.3308, 0.0131], ["C", 0.6645, 0.6654, 0.0148], ["C", 0.8299, 0.9942, 0.0144], ["C", 0.6629, 0.1639, 0.015], ["C", 0.8309, 0.4961, 0.0132], ["C", 0.9974, 0.83, 0.0116], ["C", 0.9985, 0.3366, 0.014], ["Si", 0.1658, 0.6662, 0.0549], ["Si", 0.3338, 0.0004, 0.0547], ["Si", 0.1647, 0.1659, 0.0549], ["Si", 0.3318, 0.4989, 0.055], ["Si", 0.4991, 0.8334, 0.0551], ["Si", 0.4993, 0.3327, 0.0549], ["Si", 0.6663, 0.6662, 0.0555], ["Si", 0.8333, 0.9979, 0.0557], ["Si", 0.665, 0.166, 0.0558], ["Si", 0.8335, 0.4992, 0.0547], ["Si", 0.9996, 0.833, 0.0544], ["Si", 0.001, 0.3357, 0.0552], ["C", 0.1667, 0.5, 0.0689], ["C", 0.3333, 0.8333, 0.0689], ["C", 0.1667, 1.0, 0.0689], ["C", 0.3333, 0.3333, 0.0689], ["C", 0.5, 0.6667, 0.0689], ["C", 0.5, 0.1667, 0.0689], ["C", 0.6667, 0.5, 0.0689], ["C", 0.8333, 0.8333, 0.0689], ["C", 0.6667, 1.0, 0.0689], ["C", 0.8333, 0.3333, 0.0689], ["C", 0.0, 0.6667, 0.0689], ["C", 0.0, 0.1667, 0.0689], ["Si", 0.1667, 0.5, 0.1104], ["Si", 0.3333, 0.8333, 0.1104], ["Si", 0.1667, 1.0, 0.1104], ["Si", 0.3333, 0.3333, 0.1104], ["Si", 0.5, 0.6667, 0.1104], ["Si", 0.5, 0.1667, 0.1104], ["Si", 0.6667, 0.5, 0.1104], ["Si", 0.8333, 0.8333, 0.1104], ["Si", 0.6667, 1.0, 0.1104], ["Si", 0.8333, 0.3333, 0.1104], ["Si", 0.0, 0.6667, 0.1104], ["Si", 0.0, 0.1667, 0.1104], ["C", 0.1667, 0.6667, 0.1242], ["C", 0.3333, 0.0, 0.1242], ["C", 0.1667, 0.1667, 0.1242], ["C", 0.3333, 0.5, 0.1242], ["C", 0.5, 0.8333, 0.1242], ["C", 0.5, 0.3333, 0.1242], ["C", 0.6667, 0.6667, 0.1242], ["C", 0.8333, 0.0, 0.1242], ["C", 0.6667, 0.1667, 0.1242], ["C", 0.8333, 0.5, 0.1242], ["C", 0.0, 0.8333, 0.1242], ["C", 0.0, 0.3333, 0.1242], ["Si", 0.1667, 0.6667, 0.1656], ["Si", 0.3333, 0.0, 0.1656], ["Si", 0.1667, 0.1667, 0.1656], ["Si", 0.3333, 0.5, 0.1656], ["Si", 0.5, 0.8333, 0.1656], ["Si", 0.5, 0.3333, 0.1656], ["Si", 0.6667, 0.6667, 0.1656], ["Si", 0.8333, 0.0, 0.1656], ["Si", 0.6667, 0.1667, 0.1656], ["Si", 0.8333, 0.5, 0.1656], ["Si", 0.0, 0.8333, 0.1656], ["Si", 0.0, 0.3333, 0.1656], ["C", 1.0, 0.5, 0.1793], ["C", 0.1667, 0.8333, 0.1793], ["C", 0.0, 0.0, 0.1793], ["C", 0.1667, 0.3333, 0.1793], ["C", 0.3333, 0.6667, 0.1793], ["C", 0.3333, 0.1667, 0.1793], ["C", 0.5, 0.5, 0.1793], ["C", 0.6667, 0.8333, 0.1793], ["C", 0.5, 1.0, 0.1793], ["C", 0.6667, 0.3333, 0.1793], ["C", 0.8333, 0.6667, 0.1793], ["C", 0.8333, 0.1667, 0.1793], ["Si", 1.0, 0.5, 0.2208], ["Si", 0.1667, 0.8333, 0.2208], ["Si", 0.0, 0.0, 0.2208], ["Si", 0.1667, 0.3333, 0.2208], ["Si", 0.3333, 0.6667, 0.2208], ["Si", 0.3333, 0.1667, 0.2208], ["Si", 0.5, 0.5, 0.2208], ["Si", 0.6667, 0.8333, 0.2208], ["Si", 0.5, 1.0, 0.2208], ["Si", 0.6667, 0.3333, 0.2208], ["Si", 0.8333, 0.6667, 0.2208], ["Si", 0.8333, 0.1667, 0.2208], ["C", 0.1667, 0.6667, 0.2346], ["C", 0.3333, 0.0, 0.2346], ["C", 0.1667, 0.1667, 0.2346], ["C", 0.3333, 0.5, 0.2346], ["C", 0.5, 0.8333, 0.2346], ["C", 0.5, 0.3333, 0.2346], ["C", 0.6667, 0.6667, 0.2346], ["C", 0.8333, 0.0, 0.2346], ["C", 0.6667, 0.1667, 0.2346], ["C", 0.8333, 0.5, 0.2346], ["C", 0.0, 0.8333, 0.2346], ["C", 0.0, 0.3333, 0.2346], ["H", 0.1667, 0.6667, 0.258], ["H", 0.3333, 0.0, 0.258], ["H", 0.1667, 0.1667, 0.258], ["H", 0.3333, 0.5, 0.258], ["H", 0.5, 0.8333, 0.258], ["H", 0.5, 0.3333, 0.258], ["H", 0.6667, 0.6667, 0.258], ["H", 0.8333, 0.0, 0.258], ["H", 0.6667, 0.1667, 0.258], ["H", 0.8333, 0.5, 0.258], ["H", 0.0, 0.8333, 0.258], ["H", 0.0, 0.3333, 0.258], ["Ga", 0.8098, 0.8, 0.9436], ["Ga", 0.421, 0.3864, 0.7867], ["O", 0.3477, 0.6729, 0.7904], ["O", 0.2503, 0.1744, 0.872], ["Ga", 0.2825, 0.0157, 0.8741], ["Ga", 0.3637, 0.8832, 0.9373], ["Ga", 0.9986, 0.4372, 0.8645], ["Ga", 0.7222, 0.4109, 0.8739], ["O", 0.5003, 0.8377, 0.6842], ["Al", 0.9629, 0.1656, 0.9454], ["Al", 0.2851, 0.7432, 0.6979], ["O", 0.3466, 0.7387, 0.8591], ["Ga", 0.6092, 0.9979, 0.7591], ["Al", 0.6905, 0.5221, 0.6566], ["Ga", 0.6574, 0.0002, 0.6607], ["O", 0.8868, 0.706, 0.8102], ["O", 0.3284, 0.5122, 0.9237], ["O", 0.2307, 0.1042, 0.7304], ["O", 0.7454, 0.6273, 0.7519], ["O", 0.2995, 0.1679, 0.9634], ["N", 0.6078, 0.8222, 0.7488], ["Ga", 0.3516, 0.307, 0.6595], ["Ga", 0.6366, 0.2967, 0.6996], ["Ga", 0.8445, 0.3199, 0.6567], ["Al", 0.3736, 0.0829, 0.716], ["O", 0.5056, 0.0109, 0.6367], ["O", 0.9536, 0.8341, 0.7001], ["O", 0.3482, 0.6667, 0.6347], ["Al", 0.4905, 0.6758, 0.9414], ["O", 0.089, 0.4974, 0.7727], ["Ga", 0.7511, 0.2302, 0.816], ["N", 0.775, 0.3663, 0.7831], ["Ga", 0.58, 0.2276, 0.7683], ["N", 0.5986, 0.537, 0.806], ["O", 0.4384, 0.3284, 0.9198], ["N", 0.1816, 0.8394, 0.6369], ["O", 0.7517, 0.4635, 0.9146], ["O", 0.1318, 0.8338, 0.8607], ["Al", 0.6916, 0.8017, 0.8791], ["N", 0.1434, 0.3228, 0.9594], ["Ga", 0.9007, 0.1606, 0.7098], ["O", 0.3082, 0.9263, 0.6936], ["O", 0.1125, 0.5533, 0.8332], ["O", 0.7544, 0.871, 0.805], ["O", 0.5891, 0.645, 0.696], ["Ga", 0.1857, 0.7102, 0.7675], ["Al", 0.3139, 0.6039, 0.889], ["O", 0.0503, 0.2461, 0.7392], ["O", 0.3284, 0.1543, 0.6354], ["Ga", 0.5928, 0.5136, 0.7252], ["O", 0.5585, 0.3215, 0.7351], ["Al", 0.4763, 0.5055, 0.8393], ["N", 0.2881, 0.3828, 0.8165], ["Ga", 0.6947, 0.1557, 0.9436], ["O", 0.1886, 0.3378, 0.6361], ["Al", 0.9153, 0.5924, 0.9367], ["O", 0.651, 0.8143, 0.9648], ["O", 0.914, 0.2117, 0.7998], ["Ga", 0.8204, 0.1474, 0.8776], ["O", 0.7829, 0.1583, 0.7419], ["O", 0.2899, 0.5823, 0.6861], ["O", 0.4871, 0.0589, 0.7409], ["O", 0.2811, 0.9805, 0.9145], ["N", 0.743, 0.501, 0.6951], ["Ga", 0.8821, 0.8781, 0.664], ["O", 0.9734, 0.3245, 0.6864], ["O", 0.1878, 0.8468, 0.9633], ["O", 0.2376, 0.3103, 0.6884], ["N", 0.6801, 0.9597, 0.87], ["Al", 0.3283, 0.3568, 0.9457], ["O", 0.8314, 0.1563, 0.9701], ["N", 0.7891, 0.2901, 0.8564], ["O", 0.5863, 0.6856, 0.8503], ["Al", 0.961, 0.7422, 0.8776], ["Ga", 0.1561, 0.9839, 0.9433], ["N", 0.517, 0.0126, 0.9603], ["Ga", 0.4023, 0.0319, 0.8096], ["O", 0.3071, 0.7259, 0.7362], ["Al", 0.1562, 0.4975, 0.94], ["O", 0.908, 0.5658, 0.8673], ["Ga", 0.6433, 0.8327, 0.7081], ["N", 0.8056, 0.6381, 0.9621], ["Al", 0.2063, 0.7479, 0.8379], ["Al", 0.5023, 0.9147, 0.8607], ["O", 0.0819, 0.6549, 0.6913], ["Ga", 0.3355, 0.9952, 0.655], ["Ga", 0.2369, 0.2983, 0.7281], ["O", 0.6967, 0.1824, 0.6826], ["Ga", 0.1544, 0.2244, 0.8421], ["Ga", 0.0327, 0.6726, 0.6528], ["N", 0.8509, 0.6867, 0.642], ["O", 0.9744, 0.7626, 0.9163], ["O", 0.5506, 0.4031, 0.8622], ["O", 0.1236, 0.5229, 0.8991], ["N", 0.4938, 0.5048, 0.9633], ["N", 0.5055, 0.4941, 0.643], ["N", 0.5884, 0.0735, 0.7953], ["Ga", 0.2044, 0.4969, 0.8051], ["O", 0.6876, 0.3638, 0.6379], ["O", 0.021, 0.2572, 0.8616], ["Ga", 0.1445, 0.4309, 0.666], ["O", 0.4203, 0.208, 0.7905], ["Ga", 0.7571, 0.7977, 0.7668], ["O", 0.3303, 0.6638, 0.9645], ["O", 0.3542, 0.4733, 0.8711], ["N", 0.0068, 0.4884, 0.6393], ["O", 0.8433, 0.797, 0.8634], ["Ga", 0.7612, 0.5339, 0.7887], ["Ga", 0.9281, 0.6498, 0.7119], ["N", 0.0115, 0.5186, 0.9585], ["N", 0.4036, 0.4601, 0.7478], ["Ga", 0.4138, 0.6486, 0.7544], ["Ga", 0.927, 0.0482, 0.7967], ["O", 0.0512, 0.7481, 0.7454], ["N", 0.982, 0.9923, 0.9566], ["O", 0.0027, 0.007, 0.637], ["O", 0.0673, 0.0476, 0.8211], ["N", 0.8481, 0.1855, 0.9175], ["N", 0.4292, 0.0297, 0.8506], ["O", 0.4433, 0.2069, 0.6851], ["O", 0.8146, 0.1554, 0.6354], ["O", 0.6607, 0.3146, 0.9642], ["Ga", 0.0576, 0.9306, 0.7338], ["Al", 0.3965, 0.3425, 0.8846], ["Ga", 0.9264, 0.3175, 0.7648], ["Ga", 0.6211, 0.4501, 0.9438], ["N", 0.2153, 0.8456, 0.8008], ["Ga", 0.0537, 0.8796, 0.7991], ["Ga", 0.4656, 0.6497, 0.6625], ["O", 0.6574, 0.7274, 0.9151], ["O", 0.6617, 0.8371, 0.6379], ["Al", 0.7404, 0.7263, 0.8272], ["N", 0.8028, 0.9819, 0.6878], ["N", 0.9619, 0.9389, 0.7673], ["O", 0.4171, 0.7714, 0.9142]]}, "definitions": "The barrier for holes is the channel's valence edge less the insulator's, and that for electrons is the insulator's conduction edge less the channel's. By our own rule, the glass's valence edge passes over one filled level for every 20 anions, which in oxides usually puts it 0.2 to 0.7 eV under the highest, and with nitrogen can put it further. Its conduction edge passes over up to as many empty levels that are spread over fewer than ten atoms.", "run_times": ["r²SCAN and HSE06 on the channel's crystal (8 atoms): 8 s on 16 vCPUs (Intel Xeon).", "melt, quench and vibrations of the glass with PET-MAD, 6 runs (129 atoms): 3,050 to 4,004 s each on 4 vCPUs (AMD EPYC).", "r²SCAN relaxation of the glass in the DFT code, 6 runs (129 atoms): 147 to 541 s each on 16 vCPUs (AMD EPYC, Intel Xeon).", "levels of the glass in the DFT code, once with HSE06 and twice with dielectric-dependent PBE0, 6 runs (129 atoms): 323 to 1,130 s each on 16 vCPUs (AMD EPYC, Intel Xeon).", "melt and quench of the insulator on the channel with PET-MAD, 10 runs (303 atoms): 1,289 to 2,778 s each on 16 vCPUs (AMD EPYC).", "r²SCAN relaxation of the stack in the DFT code, 10 runs (399 atoms): 209 to 586 s each on 16 vCPUs (Intel Xeon)."]}